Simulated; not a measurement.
{"formula": "K2Na(CO3)(HCO3)·2H2O", "space_group": "Pnma", "property": "band gap under pressure", "method": {"name": "r²SCAN+rVV10, from cells of slightly less and more volume with the shape and atoms relaxed, at 0 K", "program": "dft", "known_error": "In our tests of r²SCAN on nine mostly stiff crystals without moments, the gap's dE/d ln V was on average 1.0 eV from the measured one and its dE/dP 7 meV per GPa, though a soft crystal's error per GPa can be many times that."}, "notes": ["The remaining notes are on the crystal's structure and ground state.", "The gap in r²SCAN+rVV10 is typically 20 to 30% too narrow, by our tests."], "structure": {"cell": {"a": 9.144, "b": 7.772, "c": 11.396}, "sites": [["K", "8d", 0.1984, 0.0115, 0.1174], ["Na", "4c", 0.4667, 0.25, 0.8376], ["H", "4c", 0.4983, 0.25, 0.5346], ["H", "8d", 0.0388, 0.622, 0.703], ["H", "8d", 0.0966, 0.113, 0.3804], ["C", "4c", 0.1668, 0.25, 0.8572], ["C", "4c", 0.3415, 0.25, 0.3748], ["O", "4c", 0.0202, 0.25, 0.8739], ["O", "4c", 0.2085, 0.25, 0.7517], ["O", "4c", 0.234, 0.25, 0.4476], ["O", "4c", 0.249, 0.25, 0.9458], ["O", "4c", 0.32, 0.25, 0.2633], ["O", "4c", 0.4751, 0.25, 0.4127], ["O", "8d", 0.0241, 0.0414, 0.34]], "relaxed_in": "r²SCAN+rVV10", "starting_structure": "a calculated one from the Materials Project"}, "values": {"gap_slope_with_pressure_meV_per_GPa": 127, "gap_slope_with_log_volume_eV": -3.12, "least_direct_gap_slope_with_log_volume_eV": -3.13, "hydrostatic_bulk_modulus_GPa": 24.6}, "ground_state": {"method": "r²SCAN+rVV10", "program": "dft", "energy_above_hull_meV_per_atom": 2, "band_gap_eV": 5.01, "magnetic_order": "none"}, "notes_on_the_results": {"notes": ["With 2% less and more volume (steps of 0.02 in ln V), and the shape and atoms relaxed, the pressure changes by +0.49 and −0.50 GPa, which is a bulk modulus of 24.6 GPa. Each 1% of volume changes a by 0.41%, b by 0.20% and c by 0.40%.", "The r²SCAN+rVV10 gap changes by +60 meV when squeezed and by −65 meV when stretched, so dE/d ln V is −3.12 eV and dE/dP is 126.9 meV per GPa.", "The gap stays direct, so the least direct gap has nearly the same slope."]}, "run_times": {"this_property": ["r²SCAN+rVV10 relaxation in a fixed cell, 8 runs (72 atoms, 54 k-points): from 26 s (4 steps) to 2.3 min (8 steps) on 16 vCPUs, summing to 10 min.", "r²SCAN+rVV10 single point with band energies, 3 runs (72 atoms, 18 k-points): from 10 s to 36 s (both of those: bands at 19 k-points) on 16 vCPUs, summing to 80 s.", "Together these used 3.1 vCPU-hours."]}}